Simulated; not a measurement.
{"formula": "Ge2SiS6", "space_group": "Ibam", "property": "lattice thermal conductivity", "of": {"temperature_K": 300}, "method": {"name": "harmonic phonons by finite displacements in r²SCAN", "program": "Our DFT code for the forces and phonopy 4.13 for the interpolation, with our own scripts for the force constants and sums", "known_error": "In our tests of r²SCAN, 11 of 136 crystals with a measured structure had an imaginary mode, and in 7 crystals whose lowest mode was at 20i to 73i cm⁻¹, VASP's lay within 9 cm⁻¹ of it."}, "notes": ["The remaining notes are on the crystal's structure and ground state.", "The gap in r²SCAN is typically 20 to 30% too narrow, by our tests."], "caution": "Some of these results are doubtful; see the notes after them.", "structure": {"cell": {"a": 5.983, "b": 12.701, "c": 11.409}, "sites": [["Ge", "8j", 0.0899, 0.1688, 0], ["Si", "4a", 0, 0, 0.25], ["S", "8j", 0.2175, 0.3344, 0], ["S", "16k", 0.2416, 0.0902, 0.1565]], "relaxed_in": "r²SCAN", "starting_structure": "a calculated one from the Alexandria database"}, "values": {"conductivity_W_per_m_K": null}, "ground_state": {"method": "r²SCAN", "program": "our DFT code", "energy_above_hull_meV_per_atom": 52, "magnetic_order": "none"}, "notes_on_the_results": {"notes": ["No conductivity was calculated, since the Boltzmann equation needs every phonon to be real.", "There are imaginary modes at 3 of the 5 wavevectors that were calculated. The lowest calculated mode is 30i cm⁻¹ at Γ. It has 92% of its kinetic energy on S. S moves furthest. So the crystal would distort at 0 K, unless zero-point motion prevents it. Heat can make such a structure stable, which harmonic phonons can't show.", "The remaining notes are on the crystal's structure and ground state.", "The crystal's relaxation began in space group C2/c with 18 atoms in the primitive cell, and ended within 0.03 Å of the higher symmetry of space group Ibam."]}, "run_times": {"this_property": ["Our DFT code, r²SCAN single point, 71 runs: from 9 s (18 atoms, 64 k-points) to 44 s (36 atoms, 32 k-points) on 16 vCPUs (AMD EPYC), summing to 31 min.", "Our DFT code, r²SCAN DFPT permittivity and Born charges with their ground state (18 atoms, 45 k-points, further k-points of its own for the field's response): 48 s on 16 vCPUs (AMD EPYC).", "phonopy, phonon spectrum and thermal properties from given force constants (18 atoms): 6 s on 4 vCPUs (AMD EPYC).", "phonopy, phonon density of states from given force constants (18 atoms): 3 s on 4 vCPUs (AMD EPYC).", "Together these used 8.6 vCPU-hours."]}}